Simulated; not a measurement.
{"formula": "Mn2SiS4", "space_group": "Pnma", "property": "band gap", "method": {"name": "HSE06, without phonons or spin–orbit coupling", "program": "dft", "known_error": "In our tests on eight chalcogenides of divalent manganese, HSE06 missed the measured gap by 0.3 eV on average, and was about 1 eV too narrow in the one oxide."}, "notes": ["Excitations within a partly filled d shell can absorb light far below this gap.", "The remaining notes are on the crystal's structure and ground state.", "r²SCAN can choose the wrong magnetic order, or give one to a crystal that really has none."], "structure": {"cell": {"a": 12.618, "b": 7.379, "c": 5.921}, "sites": [["Mn", "4a", 0, 0, 0], ["Mn", "4c", 0.2293, 0.25, 0.4904], ["Si", "4c", 0.4102, 0.25, 0.9074], ["S", "4c", 0.0663, 0.25, 0.7373], ["S", "4c", 0.4075, 0.25, 0.2629], ["S", "8d", 0.1669, 0.5225, 0.2538]], "relaxed_in": "r²SCAN", "starting_structure": "a measured one from the Crystallography Open Database"}, "values": {"band_gap_eV": 2.52, "gap_type": "direct", "valence_top_at": "Γ", "conduction_bottom_at": "Γ", "least_direct_gap_eV": 2.52}, "ground_state": {"method": "r²SCAN", "program": "dft", "energy_above_hull_meV_per_atom": 0, "band_gap_eV": 1.43, "magnetic_order": "antiferromagnetic"}, "run_times": {"this_property": ["HSE06 single point (28 atoms, 18 k-points, spin-polarised): 42 s on 16 vCPUs (AMD EPYC)."]}}